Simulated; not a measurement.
{"material": "Sb(0001) on TiSi₂(001) (C54 structure)", "family": "metal films on silicides and a germanide", "design": {"metal": "Sb(0001)", "substrate": "TiSi2(001)"}, "interface": "Sb(0001) on TiSi₂(001) (C54 structure)", "metal_structure": "α-arsenic", "model": "A clean film on a clean face, at 0 K. It is strained to a common cell with at least six of its atoms to a layer, and never to a smaller one or a multiple of that, even where the two lattices match, so it usually meets the face at many different sites. The work of adhesion is the work to part them, or twice the metal's surface energy if that is less. The contact angle follows from it by the Young–Dupré equation.", "method": "r²SCAN+rVV10 with PAW at 450 eV, in the DFT code. The learned potential PET-MAD searched for the face's reconstruction and the film's placing, and DFT relaxed the lowest that it found, with the ceramic's lower half held and the film's outer layers rigid. There is no dipole correction. The metal's surface energy is for the film's own strain, by r²SCAN+rVV10, with its own PAW datasets and a smooth cutoff centred on 300 eV. The crystal was strained in the plane as the film is, and its planes' spacing was relaxed. A slab of eight such planes, with one cell in the plane and so no room to reconstruct, was relaxed along its normal, and counted from that crystal. Left free, its planes had moved sideways by under 0.5 Å. With no strain that method gives 0.29 J/m², against 0.30 at 450 eV in the DFT code. Each material's crystal, the ceramic's surface energy and an insulator's band edges were calculated once beforehand, and aren't among this design's timed runs. The crystals and edges are from the DFT code, and a surface energy whose method isn't given above is from the DFT code.", "check_against_measurements": {"summary": "No measurement of wetting was found for these crystals, so the values are unchecked. On insulating oxides and halides, the same method's changes were 0.73 J/m² off, against 0.84 for predicting none.", "properties": {}}, "caution": "Some of these results are doubtful; see the notes after them.", "work_of_adhesion_J_per_m2": 0.47, "work_to_part_J_per_m2": 0.94, "work_to_part_before_sides_relax_J_per_m2": 1.17, "work_to_part_by_PET_MAD_J_per_m2": 0.69, "given_back_as_sides_relax_J_per_m2": {"film": 0.19, "ceramic": 0.05}, "contact_angle_degrees": 0, "metal_surface_energy_J_per_m2": 0.24, "ceramic_surface_energy_mean_of_both_faces_J_per_m2": 2.26, "first_layer_above_highest_ceramic_atom_angstrom": 2.45, "first_layer_to_nearest_ceramic_atom": {"Sb–Si": {"least_angstrom": 2.6, "mean_angstrom": 3.02, "film_atoms": 9, "film_atoms_near_the_least": 4, "near_means_within_angstrom": 0.35}, "Sb–Ti": {"least_angstrom": 2.8, "mean_angstrom": 3.05, "film_atoms": 9, "film_atoms_near_the_least": 7, "near_means_within_angstrom": 0.35}}, "in_the_top_angstrom_of_a_cell_of_the_bare_face": "1 Ti and 2 Si", "area_angstrom2": 137.1, "film_principal_strains": [-0.0278, -0.0341], "angle_as_laid_between_film_shortest_in_plane_bond_and_face_shortest_repeat_degrees": 19.0, "k_mesh": [3, 3, 1], "crystals": ["TiSi₂ is indexed in Fddd, with a = 4.771 Å, b = 8.210 Å, c = 8.514 Å, as DFT relaxed it. It started from the Crystallography Open Database's entry 1532210, which PET-MAD relaxed first.", "Sb is indexed in R-3m, with a = 4.328 Å, c = 11.344 Å, as DFT relaxed it. It started from the Crystallography Open Database's entry 9009655, which PET-MAD relaxed first."], "structure_relaxed_by_PET_MAD": {"cell_angstrom": [[-11.846, 4.125, 0.0], [2.305, -12.375, 0.0], [0.0, 0.0, 29.311]], "elements": ["Si", "Si", "Si", "Si", "Si", "Si", "Si", "Si", "Si", "Si", "Si", "Si", "Si", "Si", "Ti", "Ti", "Ti", "Ti", "Ti", "Ti", "Ti", "Ti", "Ti", "Ti", "Ti", "Ti", "Ti", "Ti", "Si", "Si", "Si", "Si", "Si", "Si", "Si", "Si", "Si", "Si", "Si", "Si", "Si", "Si", "Ti", "Ti", "Ti", "Ti", "Ti", "Ti", "Ti", "Si", "Si", "Si", "Si", "Si", "Si", "Si", "Si", "Si", "Si", "Si", "Si", "Si", "Si", "Ti", "Ti", "Ti", "Ti", "Ti", "Ti", "Ti", "Si", "Si", "Si", "Si", "Si", "Si", "Si", "Si", "Si", "Si", "Si", "Si", "Si", "Si", "Sb", "Sb", "Sb", "Sb", "Sb", "Sb", "Sb", "Sb", "Sb", "Sb", "Sb", "Sb", "Sb", "Sb", "Sb", "Sb", "Sb", "Sb", "Sb", "Sb", "Sb", "Sb", "Sb", "Sb", "Sb", "Sb", "Sb", "Sb", "Sb", "Sb", "Sb", "Sb", "Sb", "Sb", "Sb", "Sb", "Sb", "Sb", "Sb", "Sb", "Sb", "Sb", "Sb", "Sb", "Sb", "Sb", "Sb", "Sb", "Sb", "Sb", "Sb", "Sb", "Sb", "Sb"], "positions_angstrom": [[-3.575, -7.642, 5.513], [-5.926, -3.518, 5.513], [-8.277, 0.607, 5.513], [1.172, -7.642, 5.513], [-1.178, -3.518, 5.513], [-3.529, 0.607, 5.513], [-8.323, -7.642, 5.513], [-3.617, -4.732, 5.513], [-5.968, -0.607, 5.513], [-6.014, -8.857, 5.513], [-10.716, -0.607, 5.513], [-1.22, -0.607, 5.513], [-1.266, -8.857, 5.513], [-8.365, -4.732, 5.513], [-5.97, -6.187, 5.5], [-8.321, -2.062, 5.5], [-10.671, 2.062, 5.5], [-1.222, -6.187, 5.5], [-3.573, -2.062, 5.5], [-5.924, 2.062, 5.5], [1.129, -10.312, 5.5], [-3.595, -6.187, 7.63], [-5.946, -2.062, 7.63], [-8.297, 2.062, 7.63], [1.152, -6.187, 7.63], [-1.198, -2.062, 7.63], [-1.245, -10.312, 7.63], [-8.343, -6.187, 7.63], [-5.99, -4.796, 7.63], [-8.341, -0.671, 7.63], [-10.692, 3.454, 7.63], [-1.243, -4.796, 7.63], [-3.593, -0.671, 7.63], [-3.64, -8.92, 7.63], [1.108, -8.92, 7.63], [-1.2, -7.579, 7.63], [-3.551, -3.454, 7.63], [-5.902, 0.671, 7.63], [-8.299, -3.454, 7.63], [-10.65, 0.671, 7.63], [1.15, -11.704, 7.63], [-5.948, -7.579, 7.63], [-2.407, -8.251, 9.789], [-4.766, -4.154, 9.777], [-7.116, -0.012, 9.756], [-9.522, -4.126, 9.77], [-0.027, -4.115, 9.756], [-2.369, 0.003, 9.791], [-7.167, -8.247, 9.792], [-2.366, -5.506, 9.8], [-4.729, -1.413, 9.772], [-4.761, -9.635, 9.761], [-9.481, -1.383, 9.741], [0.01, -1.378, 9.798], [-0.022, -9.619, 9.781], [-7.123, -5.508, 9.75], [-4.804, -6.916, 9.739], [-7.159, -2.762, 9.751], [-9.503, 1.396, 9.754], [-0.076, -6.84, 9.797], [-2.408, -2.76, 9.806], [-4.76, 1.371, 9.758], [-9.566, -6.873, 9.776], [-2.416, -4.132, 12.012], [-4.836, -0.016, 11.91], [-4.796, -8.275, 11.947], [-9.382, -0.006, 11.87], [0.014, -0.014, 11.971], [-0.034, -8.221, 11.968], [-7.169, -4.127, 11.905], [-2.473, -6.789, 11.886], [-4.842, -2.704, 11.881], [-7.103, 1.466, 11.835], [-9.544, -2.635, 11.849], [0.254, -2.735, 11.864], [-0.08, -10.897, 11.945], [-7.204, -6.738, 11.886], [-4.865, -5.656, 11.842], [-7.134, -1.503, 11.856], [-9.394, 2.654, 11.906], [0.086, -5.474, 11.902], [-2.632, -1.416, 11.87], [-2.365, -9.756, 11.868], [-9.553, -5.594, 11.854], [-3.684, -9.139, 14.504], [-5.172, -0.756, 14.611], [0.247, -10.696, 14.661], [-4.427, -4.84, 14.364], [-1.201, -2.127, 14.018], [-7.675, -8.037, 14.354], [-0.474, -6.63, 14.436], [-9.196, 0.307, 14.62], [-8.388, -3.862, 14.462], [-1.345, -8.795, 16.208], [-2.808, -0.626, 16.21], [-9.137, -6.117, 16.096], [-1.996, -4.695, 15.964], [-10.798, 2.124, 16.11], [-5.265, -7.224, 15.935], [-9.963, -2.021, 16.075], [-6.848, 0.973, 16.138], [-6.026, -3.119, 16.031], [-8.378, 2.686, 18.519], [-7.61, -1.439, 18.519], [-4.429, 1.311, 18.519], [-6.841, -5.564, 18.519], [-3.661, -2.814, 18.519], [-0.48, -0.064, 18.519], [-2.892, -6.939, 18.519], [0.288, -4.189, 18.519], [1.056, -8.314, 18.519], [-3.697, -9.23, 20.03], [-5.233, -0.981, 20.03], [0.252, -10.605, 20.03], [-4.465, -5.106, 20.03], [-1.284, -2.356, 20.03], [-7.645, -7.856, 20.03], [-0.516, -6.481, 20.03], [-9.182, 0.394, 20.03], [-8.414, -3.731, 20.03], [-1.32, -8.772, 22.301], [-2.857, -0.522, 22.301], [-9.218, -6.022, 22.301], [-2.088, -4.647, 22.301], [-10.754, 2.227, 22.301], [-5.269, -7.397, 22.301], [-9.986, -1.897, 22.301], [-6.805, 0.852, 22.301], [-6.037, -3.272, 22.301], [-8.378, 2.686, 23.811], [-7.61, -1.439, 23.811], [-4.429, 1.311, 23.811], [-6.841, -5.564, 23.811], [-3.661, -2.814, 23.811], [-0.48, -0.064, 23.811], [-2.892, -6.939, 23.811], [0.288, -4.189, 23.811], [1.056, -8.314, 23.811]]}, "structure_relaxed_by_DFT": {"cell_angstrom": [[-11.846, 4.125, 0.0], [2.305, -12.375, 0.0], [0.0, 0.0, 29.311]], "elements": ["Si", "Si", "Si", "Si", "Si", "Si", "Si", "Si", "Si", "Si", "Si", "Si", "Si", "Si", "Ti", "Ti", "Ti", "Ti", "Ti", "Ti", "Ti", "Ti", "Ti", "Ti", "Ti", "Ti", "Ti", "Ti", "Si", "Si", "Si", "Si", "Si", "Si", "Si", "Si", "Si", "Si", "Si", "Si", "Si", "Si", "Ti", "Ti", "Ti", "Ti", "Ti", "Ti", "Ti", "Si", "Si", "Si", "Si", "Si", "Si", "Si", "Si", "Si", "Si", "Si", "Si", "Si", "Si", "Ti", "Ti", "Ti", "Ti", "Ti", "Ti", "Ti", "Si", "Si", "Si", "Si", "Si", "Si", "Si", "Si", "Si", "Si", "Si", "Si", "Si", "Si", "Sb", "Sb", "Sb", "Sb", "Sb", "Sb", "Sb", "Sb", "Sb", "Sb", "Sb", "Sb", "Sb", "Sb", "Sb", "Sb", "Sb", "Sb", "Sb", "Sb", "Sb", "Sb", "Sb", "Sb", "Sb", "Sb", "Sb", "Sb", "Sb", "Sb", "Sb", "Sb", "Sb", "Sb", "Sb", "Sb", "Sb", "Sb", "Sb", "Sb", "Sb", "Sb", "Sb", "Sb", "Sb", "Sb", "Sb", "Sb", "Sb", "Sb", "Sb", "Sb", "Sb", "Sb"], "positions_angstrom": [[-3.575, -7.642, 5.513], [-5.926, -3.518, 5.513], [-8.277, 0.607, 5.513], [1.172, -7.642, 5.513], [-1.178, -3.518, 5.513], [-3.529, 0.607, 5.513], [-8.323, -7.642, 5.513], [-3.617, -4.732, 5.513], [-5.968, -0.607, 5.513], [-6.014, -8.857, 5.513], [-10.716, -0.607, 5.513], [-1.22, -0.607, 5.513], [-1.266, -8.857, 5.513], [-8.365, -4.732, 5.513], [-5.97, -6.187, 5.5], [-8.321, -2.062, 5.5], [-10.671, 2.062, 5.5], [-1.222, -6.187, 5.5], [-3.573, -2.062, 5.5], [-5.924, 2.062, 5.5], [1.129, -10.312, 5.5], [-3.595, -6.187, 7.63], [-5.946, -2.062, 7.63], [-8.297, 2.062, 7.63], [1.152, -6.187, 7.63], [-1.198, -2.062, 7.63], [-1.245, -10.312, 7.63], [-8.343, -6.187, 7.63], [-5.99, -4.796, 7.63], [-8.341, -0.671, 7.63], [-10.692, 3.454, 7.63], [-1.243, -4.796, 7.63], [-3.593, -0.671, 7.63], [-3.64, -8.92, 7.63], [1.108, -8.92, 7.63], [-1.2, -7.579, 7.63], [-3.551, -3.454, 7.63], [-5.902, 0.671, 7.63], [-8.299, -3.454, 7.63], [-10.65, 0.671, 7.63], [1.15, -11.704, 7.63], [-5.948, -7.579, 7.63], [-2.42, -8.238, 9.834], [-4.778, -4.141, 9.808], [-7.114, -0.012, 9.773], [-9.524, -4.111, 9.797], [-0.019, -4.105, 9.747], [-2.381, 0.03, 9.795], [-7.172, -8.25, 9.823], [-2.37, -5.491, 9.811], [-4.74, -1.429, 9.786], [-4.777, -9.643, 9.766], [-9.474, -1.383, 9.748], [0.009, -1.396, 9.808], [-0.049, -9.615, 9.794], [-7.134, -5.522, 9.766], [-4.807, -6.892, 9.764], [-7.157, -2.754, 9.755], [-9.508, 1.416, 9.764], [-0.073, -6.789, 9.818], [-2.412, -2.736, 9.811], [-4.757, 1.392, 9.761], [-9.567, -6.852, 9.779], [-2.365, -4.075, 12.041], [-4.856, -0.031, 11.922], [-4.744, -8.272, 11.949], [-9.374, 0.011, 11.897], [-0.018, -0.007, 11.946], [-0.034, -8.176, 11.968], [-7.206, -4.136, 11.909], [-2.441, -6.746, 11.929], [-4.814, -2.69, 11.918], [-7.1, 1.484, 11.836], [-9.541, -2.6, 11.862], [0.204, -2.783, 11.882], [-0.027, -10.86, 11.977], [-7.215, -6.75, 11.919], [-4.835, -5.649, 11.866], [-7.14, -1.532, 11.846], [-9.382, 2.647, 11.934], [0.063, -5.424, 11.932], [-2.564, -1.371, 11.844], [-2.363, -9.799, 11.879], [-9.547, -5.592, 11.883], [-3.72, -9.104, 14.596], [-5.181, -0.755, 14.671], [0.216, -10.677, 14.736], [-4.41, -4.749, 14.394], [-1.155, -1.952, 13.952], [-7.58, -8.124, 14.346], [-0.497, -6.761, 14.511], [-9.246, 0.252, 14.682], [-8.366, -3.915, 14.514], [-1.374, -8.835, 16.324], [-2.819, -0.613, 16.286], [-9.117, -6.21, 16.082], [-1.866, -4.575, 15.825], [-10.84, 2.06, 16.198], [-5.282, -7.148, 15.96], [-9.947, -2.111, 16.115], [-6.876, 0.98, 16.156], [-6.031, -3.103, 16.11], [-8.389, 2.665, 18.515], [-7.621, -1.46, 18.515], [-4.44, 1.29, 18.515], [-6.853, -5.585, 18.515], [-3.672, -2.835, 18.515], [-0.492, -0.085, 18.515], [-2.904, -6.96, 18.515], [0.276, -4.21, 18.515], [1.045, -8.335, 18.515], [-3.708, -9.252, 20.025], [-5.245, -1.002, 20.025], [0.241, -10.626, 20.025], [-4.476, -5.127, 20.025], [-1.296, -2.377, 20.025], [-7.657, -7.876, 20.025], [-0.528, -6.502, 20.025], [-9.193, 0.373, 20.025], [-8.425, -3.752, 20.025], [-1.332, -8.793, 22.296], [-2.868, -0.544, 22.296], [-9.229, -6.043, 22.296], [-2.1, -4.668, 22.296], [-10.766, 2.206, 22.296], [-5.28, -7.418, 22.296], [-9.997, -1.918, 22.296], [-6.817, 0.831, 22.296], [-6.049, -3.293, 22.296], [-8.389, 2.665, 23.806], [-7.621, -1.46, 23.806], [-4.44, 1.29, 23.806], [-6.853, -5.585, 23.806], [-3.672, -2.835, 23.806], [-0.492, -0.085, 23.806], [-2.904, -6.96, 23.806], [0.276, -4.21, 23.806], [1.045, -8.335, 23.806]]}, "work_of_adhesion_is_capped": "The calculated work to part is larger than the metal's own work of cohesion, so the work of adhesion is the latter. The work to part is the interface's, and a margin of under about 0.1 J/m² doesn't settle which would break first.", "notes_on_the_results": {"warnings": ["To fit the cell, the film's area is reduced by over 5%. The metal's surface energy is that strained film's. The comparison with measurements used unstrained ones, so it doesn't test this one.", "The work to part, the contact angle and any cap on the work of adhesion are the strained film's too. A thick film or a drop would shed the strain, and its values would need a less strained cell."]}, "run_times": ["search of a film's placings with PET-MAD (138 atoms): 98 s on 16 vCPUs (AMD EPYC).", "r²SCAN+rVV10 relaxation of a slab, 5 runs (54 to 138 atoms): 64 to 460 s each on 16 vCPUs (AMD EPYC, Intel Xeon).", "r²SCAN+rVV10 relaxation of a metal's crystal and slab, 4 runs (2 to 8 atoms): 15 to 34 s each on 16 vCPUs (AMD EPYC, Intel Xeon)."]}